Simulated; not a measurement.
{"formula": "Mg2ZnSeS2", "space_group": "Cmc2_1", "property": "point defect", "of": {"defect": "Ho on Zn's site"}, "method": {"name": "r²SCAN supercell at one k-point, searched from several starting structures in PBEsol, corrected for its size, and set against HSE06's band edges, with the 4f electrons of Ho held in the core, as many as Ho³⁺ has", "program": "VASP 6.6.1, with our DFT code for the band edges and the permittivity, and pydefect 0.10.1 for the correction", "known_error": "This sort of defect wasn't checked systematically, but donors' levels deeper than 0.1 eV were 0.4 eV from measured ones on average, and anion vacancies' 0.6 eV; any level at which the 4f shell of Ho gains or loses an electron is missing, and so is any charge that needs one; formation energies were 0.5 eV off for Schottky and Frenkel pairs, nearly all in halides, and a like calculation of neutral oxygen vacancies was 0.8 eV off."}, "notes": ["Charges from +1 to −3 were calculated, in a supercell of 48 atoms whose images lie 9.6 Å apart. There, at one mean-value k-point, away from Γ, VASP relaxed 22 defect structures with PBEsol, and then, with r²SCAN, the best at each charge that the defect held. A relaxation stops, often at its first step in the second functional, once it is predicted to gain under 4 meV more in the first or 8 meV in the second, and that gain is counted. One that runs out of steps may have up to 50 meV left. The size correction (after Kumagai and Oba) uses a static permittivity of 7.0 to 7.6 by axis.", "The remaining notes are on the crystal's structure and ground state.", "The gap in r²SCAN is typically 20 to 30% too narrow, by our tests."], "caution": "Some of these results are doubtful; see the notes after them.", "structure": {"cell": {"a": 11.991, "b": 6.971, "c": 6.532}, "sites": [["Mg", "8b", 0.1706, 0.1625, 0], ["Zn", "4a", 0, 0.3251, 0.4845], ["Se", "4a", 0, 0.3421, 0.8607], ["S", "8b", 0.163, 0.1692, 0.3759]], "relaxed_in": "r²SCAN", "starting_structure": "a calculated one from the Alexandria database"}, "values": {"host_band_gap_eV": 3.81, "stable_charges": [1, 0], "further_charges_may_be_stable": true, "transition_levels": [{"charges": "+1/0", "above_valence_band_eV": 3.41, "below_conduction_band_eV": 0.4, "kind": "electron localised at the defect"}], "formation_energy_with_fermi_level_at_valence_band_top_eV": {"+1": -1.24, "0": 2.16, "-1": 6.04, "-2": 10.44}, "formation_energy_with_fermi_level_in_mid_gap_eV": 0.66, "growth_for_these_energies": {"favours_the_defect": "most", "chemical_potentials_from_elements_at_0_K_eV": {"Ho": -2.94, "Zn": 0.0}, "in_equilibrium_with": ["the phases into which the crystal would decompose, in its place", "elemental Zn", "solid ZnSe from the Materials Project", "solid Ho₂Se₃ from the Materials Project"]}, "unpaired_electrons_outside_4f_shells": {"+1": 0, "0": 1}, "capture_of_a_carrier": {"charge_before": 0, "captures": "hole", "zero_phonon_line_eV": 3.41, "relaxation_energy_eV": 0.65, "mean_phonon_energy_meV": 28, "huang_rhys_factor": 23.2, "classical_barrier_to_nonradiative_capture_eV": 2.91, "emission_peak_if_radiative_eV": 2.76, "emission_width_at_300_K_eV": 0.45}}, "ground_state": {"method": "r²SCAN", "program": "our DFT code", "energy_above_hull_meV_per_atom": 36, "magnetic_order": "none"}, "notes_on_the_results": {"notes": ["Aligned by the mean electrostatic potential, HSE06's valence-band top lies 0.40 eV below r²SCAN's, and its conduction-band bottom 0.04 eV above r²SCAN's, whose gap is 3.37 eV with the supercell's settings. Unless it is said below, a deep level stays put while those edges move, so its depth changes by that edge's shift.", "At the level (+1/0) the electron is localised on a single Ho (one with 2 S and 3 Se neighbours). Its energy is taken from the orbital that it fills, in the distorted cell with that orbital empty, since r²SCAN would spread it out, and moves with the conduction-band bottom from r²SCAN to HSE06. It isn't known whether the defect can turn negative, since no starting structure put a second electron into the first one's distortion.", "At a charge of +1, it has 2 S at 2.57 Å and 2 Se at 2.68 to 2.71 Å, where Zn had 2 S at 2.35 Å and 2 Se at 2.46 Å. At a charge of 0 the defect has the localised electron. 64% of its orbital is on one Ho. The Ho's 2 bonds to S, of 2.57 Å, hardly change, and its 3 bonds to Se, of 2.68 to 3.79 Å, change by between −0.03 and +0.11 Å. The Ho moves 0.28 Å relative to those neighbours.", "At a charge of −1 it or the atoms near it can rearrange, but the best such structure that was found misses being stable by 0.06 eV where it comes nearest: it has 2 S at 2.59 to 2.62 Å, 2 Se at 2.67 to 2.82 Å and 1 Zn at 2.88 Å, where Zn had 2 S at 2.35 Å and 2 Se at 2.46 Å, and lies 0.5 Å off the site, and one Zn atom has moved 1.6 Å off its site.", "These energies put the crystal 36 meV per atom above its competing phases of other formulas, so it is taken as level with them, which narrows the chemical potentials' range or fixes them.", "At a charge of 0 the defect can capture a hole from the valence-band top, which frees 3.41 eV. The atoms then move, by 5.3 amu^½ Å in mass-weighted distance, and give 0.65 eV to phonons, so the emission peaks at 2.76 eV. Of that relaxation, 0.17 eV is the correction for the cell's size, mostly for the ions' polarisation beyond it. The motion and its forces are only those within the cell. By the forces that set off that motion, the phonons' mean energy is 28 meV, and so the Huang–Rhys factor is 23. That makes the band 0.32 eV wide at half its height in the cold, and 0.45 eV at 300 K. The two states' parabolas cross 2.9 eV up, which is the classical barrier to capture without light. Any error in HSE06's gap passes into these energies. Stiff modes rule the phonons' mean energy, so the Huang–Rhys factor is a lower bound. This isn't the light of a transition within Ho's own d or f shells, which wasn't calculated. The hole is taken from its band's edge, though by this method it first traps itself in this crystal, by 0.20 eV, which would lower the zero-phonon line by as much. In our tests in GaN, this method's emission peaks were 0.15 to 0.9 eV too low.", "At a charge of −3 at least one starting structure didn't settle, or rearranged the whole cell, and is left out. The 4f electrons of Ho are held in the core, so any band edge, level or trapping that they would bring is left out.", "With the Fermi level at the valence-band top, the formation energy is 15.41 eV at a charge of −3. By these runs that charge is never stable, and in a larger cell the defect may not keep it.", "With the Fermi level less than 1.24 eV above the valence-band top its energy is below zero, so it would form until it had pushed the Fermi level back.", "Only the nearest neighbours are listed, so longer bonds may be left out. HSE06 often makes so wide a gap too narrow, by a few tenths of an eV or, in the widest, by over 2 eV, so levels may lie further from one edge or both than is given, and one just inside the true gap may be missed. The edges' error also passes into the formation energies of charged states, and of those with a shallow or localised carrier."]}, "run_times": {"this_property": ["Our DFT code, r²SCAN single point (12 atoms, 36 k-points): 14 s on 4 vCPUs (Intel Xeon Platinum 8259CL).", "Our DFT code, HSE06 single point (12 atoms, 3×3×3 k-mesh): 29 s on 16 vCPUs (AMD EPYC).", "Our DFT code, r²SCAN single point with band energies (12 atoms, 105 k-points, bands at 4 k-points): 11 s on 4 vCPUs (Intel Xeon 6975P-C).", "Our DFT code, r²SCAN DFPT Γ-point phonons, permittivity and Born charges with their ground state (12 atoms, 36 k-points, further k-points of its own for the field's response): 39 s on 16 vCPUs (AMD EPYC).", "pydefect, finite-size charge corrections, 31 runs: 1 to 5 s each on 4 vCPUs, summing to 72 s.", "Its runs, timed or not, include those on the perfect crystal, and any on an element, but not those behind its hull of competing phases."]}}